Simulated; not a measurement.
{"formula": "ZrNiGe", "space_group": "F-43m", "property": "refractive index and optical absorption", "method": {"name": "r²SCAN by independent particles, moved to HSE06's gap, without excitons, local fields, phonons or spin–orbit coupling", "program": "dft", "known_error": "In our tests on 54 crystals with direct gaps over 1.2 eV, it missed the refractive index measured below the gap by 3% on average, while Abbe numbers were about a quarter too high, and absorption near the edge was often only half the measured."}, "notes": ["The onsets share the error of HSE06's gap. In our tests on eight compounds of Cr, Fe, Co or Ni without moments, HSE06's gap was always wider than the measured one, by 0.5 to 2.3 eV, about as much as it lay above plain r²SCAN's.", "The remaining notes are on the crystal's structure and ground state.", "In an intermetallic compound, boride, carbide or silicide of a transition metal, the gap in r²SCAN can be too wide as well as too narrow."], "caution": "Some of these results are doubtful; see the notes after them.", "structure": {"cell": {"a": 5.856}, "sites": [["Zr", "4a", 0, 0, 0], ["Ni", "4c", 0.25, 0.25, 0.25], ["Ge", "4b", 0.5, 0.5, 0.5]], "relaxed_in": "r²SCAN", "starting_structure": "a guess, made by putting other elements into another crystal's structure, and relaxing or resizing it with learned potentials"}, "values": {"refractive_index_at_long_wavelengths": 4.24, "electronic_permittivity": 17.9, "refractive_index_at_589_nm": 5.36, "abbe_number": null, "onset_of_direct_absorption_at_1_per_μm_eV": 1.43, "onset_above_band_gap_eV": 0.61, "onset_of_direct_absorption_at_10_per_μm_eV": 1.69, "direct_absorption_at_589_nm_per_μm": 46, "efficiency_of_an_ideal_solar_cell_0.5_μm_thick_by_direct_absorption_percent": 15.2}, "ground_state": {"method": "r²SCAN", "program": "dft", "energy_above_hull_meV_per_atom": 0, "magnetic_order": "none"}, "notes_on_the_results": {"notes": ["Every transition is moved up by 0.14 eV, which makes the least direct gap 1.43 eV, as in HSE06. The band gap in HSE06 is 0.82 eV, and without phonons nothing is absorbed between the two.", "The transition across r²SCAN's least direct gap, at X, is allowed: its Kane energy 2|p|²/m is 1.07 eV, as a mean over polarisations. That is summed over the 2 transitions within about 0.03 eV of the lowest.", "Up to 8 eV, the mean ε₂, smoothed, has peaks of 22 at 2.2 eV, 27 at 3.5 eV, 15 at 4.8 eV and 15 at 5.5 eV.", "Light of 589 nm lies above the direct gap, so the index there is the real part of a complex one, which we haven't tested and which can change fast with the wavelength. The index doesn't rise from 656 nm to 486, where it is 5.80 and 4.23, so it has no Abbe number.", "Sunlight (AM1.5G) offers 53.1 mA/cm² above the band gap of 0.82 eV, of which a film 500 nm thick on a mirror, with no reflection at its front, absorbs 31.4 by direct transitions. With only the radiative loss of a perfect absorber with that gap, a film's efficiency would be 15.2%. With so indirect a gap a real film also absorbs with a phonon's help, as silicon does, and could be far more efficient."]}, "run_times": {"this_property": ["HSE06 single point with band energies (3 atoms, 7×7×7 k-mesh, bands at 5 k-points): 14 s on 16 vCPUs (AMD EPYC).", "r²SCAN single point with independent-particle optics, 2 runs (3 atoms, 9×9×9 k-mesh): 6 s (1 k-point for the optics, 15 empty bands) and 16 s (22 empty bands) on 4 vCPUs (AMD EPYC).", "Together these used 5.2 vCPU-minutes."]}}